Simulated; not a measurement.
{"fragment": "Ni(CH2CHCH2)2", "formula": "NiC6H10", "covered_by": "CH2CHCH2*, 2 in the cell, or 1.7 a nm²", "face": "NiSi(111)", "about": "Part of a network of reactions for the thermal atomic layer deposition of NiSi on itself. The slab was cut from the crystal at rev-vdW-DF2's lattice (a = 5.156, b = 3.364, c = 5.600 Å), and is 8.2 Å thick, with its lowest 57% of atoms held and Ni and Si outermost. In rev-vdW-DF2 it had the lowest surface energy, by only 1 to 3%, of 39 endings of 9 low-index faces that aren't polar, each in its smallest cell, at chemical potentials midway between those of the film's equilibria with its two neighbouring solids. In rev-vdW-DF2's tests of this slab with Cl, CO and an adatom, a finer k-mesh than the energies' moved an energy of adsorption by up to 0.01 eV (0.8%), a wider cell (where the site was the same) by 0.009 eV (0.7%), and more held layers by 0.03 eV (2.3%), where the percentages are of those energies' mean size.", "method": "Plane-wave PAW DFT in our DFT code. rev-vdW-DF2 made the structures and vibrations, from starts that learned potentials proposed, and r²SCAN+rVV10, optB88-vdW and RPBE are single points on those structures. optB88-vdW is close kin to rev-vdW-DF2, so their agreement shows little. RPBE has no dispersion, so it binds large fragments too weakly, to the slab and to each other. A star marks what is adsorbed. Energies are electronic, with no zero-point energy unless they say so. PET-MAD ran with D3 dispersion. The slab is Ni42Si48, with its lowest 51 atoms held, in a cell of 1.16 nm² by 27.5 Å, with a dipole correction. Its k-mesh is 2×2 shifted for structures and 3×3 shifted for energies, which are extrapolated from a Gaussian smearing of 0.2 eV. Each energy had a search for lower electronic states. rev-vdW-DF2's also tested for a magnet, and the other methods have spin only where it found one. In a bond or a structure the slab's atoms are marked (s) and the layer's (l), and z is from the slab's highest atom under the layer alone. Atoms count as bonded within 1.22 times the sum of their covalent radii plus 0.1 Å, and hollows of different stacking aren't told apart. Wavenumbers are with the slab held still, so by the reduced mass the stretch of a bond to one of its atoms is too low, by up to about half where that atom is much the lighter. The layer is held still too, so the stretch of a heavy atom's bond to one of its light atoms can be several times too low. The layer's copies are spectators, and whatever the equation names is added to them. Every structure has that same count, which stay whole on the slab but are arranged anew, and its energy is taken against the layer alone, as its own search arranged it, which needn't be the lowest way. What is added can squeeze the spectators into the rest of a small cell, which can cost more than on a wide face at this coverage. Only a metal atom that is added, bare or in a complex, may bond to spectators, and not if one of its ligands is their like. Any other bond to one counts as another species, and so as another step. Whether such a layer would form, or last at a process's temperature, isn't tested here.", "the_layer_alone_in_rev-vdW-DF2": {"copies_by_their_bonds": {"C to 1 Si (×3)": 2}}, "known_errors": ["Against 9 binding energies of H, O and small molecules on Ru, Rh and Ir, derived from measurements, the mean absolute error was 0.33 eV (29% of the mean size) in rev-vdW-DF2, 0.49 (43%) in r²SCAN+rVV10, 0.33 (29%) in optB88-vdW and 0.29 (25%) in RPBE. In rev-vdW-DF2, all of them were too strong. RPBE's error is mostly that of NH₃ and two alkanes, which it binds too weakly or not at all. In rev-vdW-DF2, 7 differences between them of over 0.2 eV (0.61 on average) were 25% off, and 100% had the right sign. So rev-vdW-DF2 missed our pass mark (0.2 eV and 25%, with differences under 50% off and 85% right in sign). Trends between faces are barely tested. No measured case had a halogen, a precursor or a large ligand, or was on Mo or a compound.", "In all 26 whole reactions that were checked against tabulated enthalpies (of metal halides, carbonyls and RuO₄), all four methods put the way from the gaseous precursor to the film too far uphill, by a mean 1.6 to 1.9 eV a molecule (47% to 57% of the mean size). Their spread doesn't show this error, and how it's shared among the steps is unknown.", "That check is of clean faces. Among spectators only two values were checked, water's binding among O on Ru and CO's barrier to burning among O on Rh (with 0.44 of a layer, against the measured 0.5), and the mean absolute error was 0.18 eV (20% of the mean size) in rev-vdW-DF2, 0.33 (37%) in r²SCAN+rVV10, 0.18 (21%) in optB88-vdW and 0.27 (30%) in RPBE. These are too few for a pass.", "A lower arrangement may exist. A fragment that is no step's reactant has seldom had such a start.", "Of 161 random states and tops on covered faces, a search twice as long from another seed found one lower by over 0.1 eV for 29 (18%), by 1.12 eV at most, and only a higher one for 25. It found one for 1 of the 2 that had none.", "In 14 random cases with no spin in the narrower cells, VASP's r²SCAN+rVV10 gave the saddles' heights over their two ends within 0.008 eV of this program's on average (1.0% of their mean size), and 0.04 eV at worst."], "search": "The learned potential PET-MAD relaxed 56 starts, and then 32 changes to the lowest. The starts brought the free molecule down onto the layer or into a hole in it, or took its poses from the clean face, so a lower form may lie behind a barrier. Another learned potential relaxed the lowest again. DFT relaxed 5 of the proposed structures.", "reaction": "Ni(CH2CHCH2)2(g) → Ni(CH2CHCH2)2*", "its_energy_eV": {"covered": {"rev-vdW-DF2": -2.14, "r²SCAN+rVV10": -2.37, "optB88-vdW": -2.16, "RPBE": -0.39, "range": "1.98 eV, 112% of their mean size (0.23 eV without RPBE)", "signs": "agree"}, "clean": {"rev-vdW-DF2": -3.2, "r²SCAN+rVV10": -3.56, "optB88-vdW": -3.25, "RPBE": -1.78}}, "rise_from_the_clean_face_eV": {"rev-vdW-DF2": 1.07, "r²SCAN+rVV10": 1.19, "optB88-vdW": 1.09, "RPBE": 1.39, "range": "0.32 eV, 27% of their mean size (0.12 eV without RPBE)", "signs": "agree"}, "entrance": "PET-MAD pressed the molecule through the layer onto the slab and lifted it off in several ways, and DFT relaxed only the highest point of the lowest one or two, with the height of its centre held and springs that keep its bonds from stretching far, which can raise it. A point whose layer then moved by over 0.8 Å is passed over, so the easiest way in may be lower. It lay 4.8 Å from the slab, and at -0.21 eV against the free molecule in rev-vdW-DF2. So no clear barrier over the gas was seen, but the potential may hide one further in.", "in_rev-vdW-DF2": {"bonded": "Ni to 2 Ni and 3 Si; C to 1 Si (×3)", "bonded_on_the_clean_face": "Ni to 2 Ni and 1 Si; C to 1 Si (×2)", "bonds_to_the_slab_Å": {"Ni1–Si(s)": [2.2, 2.31, 2.41], "Ni1–Ni(s)": [2.65, 2.74], "C2–Si(s)": [1.95], "C7–Si(s)": [1.97], "C15–Si(s)": [1.96]}, "own_bonds_Å": {"Ni1–C5": 2.23, "C2–C5": 1.52, "C5–C7": 1.52, "Ni1–C10": 2.09, "Ni1–C13": 2.22, "C10–C13": 1.39, "C13–C15": 1.5}, "bader_charge_e": -2.1, "bader_charges_e": {"Ni1": -0.07, "C2": -0.62, "C5": -0.15, "C7": -0.6, "C10": -0.12, "C13": -0.08, "C15": -0.58}, "work_function_eV": {"the_layer_alone": 4.2, "with_it": 4.0}, "to_the_nearest_spectators_Å": ["H17–H(l) 2.15", "H12–H(l) 2.42"], "structure_Å": "Ni1 0.00 0.00 0.72; C2 0.09 -3.26 1.62; H3 -0.99 -3.40 1.79; H4 0.63 -3.95 2.30; C5 0.55 -1.83 1.86; H6 0.20 -1.45 2.83; C7 2.06 -1.75 1.69; H8 2.57 -2.75 1.79; H9 2.58 -1.11 2.41; C10 -0.41 1.14 2.43; H11 -0.83 0.38 3.10; H12 -1.06 1.99 2.23; C13 0.96 1.28 2.26; H14 1.62 0.56 2.76; C15 1.61 2.53 1.78; H16 0.92 3.39 1.90; H17 2.50 2.73 2.39; Ni(s) 1.31 0.87 -1.41; Si(s) -0.77 1.72 -0.60; Si(s) -1.06 -1.60 -0.36; Ni(s) -2.51 0.14 -0.37; Si(s) 2.19 -0.71 0.03; Si(s) 0.60 -3.80 -0.18; Si(s) 2.28 2.49 -0.06; H(l) 2.89 4.85 2.27; H(l) -3.46 1.80 2.48"}, "notes": ["Ni(CH2CHCH2)2* is bound differently on the clean face (Ni to 2 Ni and 1 Si; C to 1 Si (×2)), so the two faces' values are of unlike states."], "run_times": ["a search for a fragment's layers with the learned potential PET-MAD (154 atoms): 4,420 s on 16 vCPUs (AMD EPYC).", "anneals by molecular dynamics, and relaxations with a learned potential, and not DFT (106 atoms): 54 s on one shared H100.", "relaxations with a learned potential, and not DFT, 2 runs (106 to 123 atoms): 1 to 2 s each on one shared H100.", "rev-vdW-DF2 relaxation of a slab in our DFT code, 8 runs (106 to 123 atoms): 80 to 770 s each on 16 vCPUs (AMD EPYC, Intel Xeon).", "rev-vdW-DF2 single point on a slab in our DFT code, with a search for lower electronic states, 6 runs (106 to 123 atoms): 51 to 1,141 s each on 16 vCPUs (AMD EPYC, Intel Xeon).", "a search for a fragment's poses with the learned potential PET-MAD (107 atoms): 1,981 s on 16 vCPUs (AMD EPYC).", "a search for a fragment's poses among spectators with the learned potential PET-MAD (123 atoms): 1,167 s on 16 vCPUs (AMD EPYC).", "r²SCAN+rVV10 single point on a slab in our DFT code, with a search for lower electronic states, 4 runs (106 to 123 atoms): 193 to 365 s each on 16 vCPUs (AMD EPYC, Intel Xeon).", "optB88-vdW single point on a slab in our DFT code, with a search for lower electronic states, 4 runs (106 to 123 atoms): 52 to 165 s each on 16 vCPUs (AMD EPYC, Intel Xeon).", "RPBE single point on a slab in our DFT code, with a search for lower electronic states, 4 runs (106 to 123 atoms): 48 to 85 s each on 16 vCPUs (AMD EPYC).", "rev-vdW-DF2 force constants of an adsorbate by finite differences in our DFT code, 3 runs (123 atoms): 578 to 1,972 s each on 16 vCPUs (AMD EPYC, Intel Xeon).", "rev-vdW-DF2 relaxation with a molecule's height held in our DFT code, with the learned potential PET-MAD choosing the steps, 2 runs (123 atoms): 326 to 583 s each on 16 vCPUs (Intel Xeon)."]}